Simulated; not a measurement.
{"formula": "Sc6Ru5Sn", "space_group": "Immm", "property": "relaxed structure and formation energy", "method": {"name": "r²SCAN", "program": "dft", "known_error": "On alloys and other crystals with few anions or none in our tests, it missed measured formation enthalpies by 0.05 eV per atom and volumes by 1.5% on average. Its competing phases and elements may have used any of our builds. Put on one zero, their energies agreed within 0.13 meV per atom in nine of ten, but about one magnetic run in fifty ended in another state."}, "notes": ["A learned potential took the relaxation's first steps, and DFT finished it. No distortion of lower symmetry was looked for, except any that an order of spins or orbitals brings, so the crystal may be unstable against one.", "The values with spin–orbit coupling rest on a further run, with no atom moved. All the others leave it out.", "The hull is built from a list of measured and predicted phases of these elements, in the same method. Most of those were relaxed by a learned potential and then loosely by DFT, which in a few left the potential's cell as it was.", "In our tests the cohesive energies of 22 transition metals missed by 0.4 eV per atom on average, and a compound carries its elements' errors in proportion.", "The states at the Fermi level are averaged over about 0.1 eV.", "A label such as Sc1 counts that element's sites, in the structure's order.", "The formation energy is relative to hcp Sc (ferromagnetic in r²SCAN, unlike the real metal; the moments lower that metal by about 40 meV per Sc atom), hcp Ru and grey Sn.", "Our list of phases has no other structure of this formula, so none was compared.", "r²SCAN puts grey tin, the reference for Sn, about 0.1 eV per atom too far below white tin, the metal (against the real difference in Mehl et al., arXiv:2010.07168). So a metal's formation energy can be about 0.1 eV too high for each Sn atom, as our fit to measured intermetallics also finds, with a wide scatter. That changes its energy above the hull only where elemental Sn is a competing phase."], "values": {"formation_energy_eV_per_atom": -0.632, "energy_above_hull_meV_per_atom": 0, "cohesive_energy_eV_per_atom": 5.54, "band_gap_eV": 0.0, "states_at_fermi_level_per_eV_per_atom": 0.31, "unenhanced_sommerfeld_coefficient_mJ_per_K2_per_mol_of_atoms": 0.73, "density_g_per_cm3": 7.21, "volume_Å3_per_atom": 17.15, "magnetic_order": "none", "formation_energy_with_spin_orbit_eV_per_atom": -0.63, "band_gap_with_spin_orbit_eV": 0.0, "states_at_fermi_level_with_spin_orbit_per_eV_per_atom": 0.31, "dimensions_of_bonding": 3, "is_polar": false, "nearest_neighbours_Å": {"Sc–Ru": 2.73, "Sc–Sn": 2.92}, "neighbours": {"Sc1": "6 Ru (2 at 2.73, 2 at 2.74 and 2 at 2.85 Å), 2 Sn at 2.92 Å and 6 Sc (1 at 2.98, 4 at 3.30 and 1 at 3.63 Å)", "Sc2": "7 Ru at 2.74 to 2.87 Å, 1 Sn at 2.94 Å and 6 Sc at 3.08 to 3.47 Å", "Ru1": "8 Sc (4 at 2.73 and 4 at 2.85 Å), 4 Ru at 3.24 Å and 2 Sn at 3.31 Å", "Ru2": "8 Sc (2 at 2.74, 2 at 2.76 and 4 at 2.77 Å) and 6 Ru (2 at 3.24, 2 at 3.26 and 2 at 3.31 Å)", "Ru3": "8 Sc (2 at 2.74, 2 at 2.85 and 4 at 2.87 Å), 2 Sn at 3.17 Å and 4 Ru (2 at 3.26 and 2 at 3.31 Å)", "Sn": "8 Sc (4 at 2.92 and 4 at 2.94 Å) and 6 Ru (4 at 3.17 and 2 at 3.31 Å)"}, "lowest_mixture_of_other_formulas": [{"formula": "Sc5Ru4Sn", "space_group": "P4/mmm", "share_of_atoms": 0.833, "formation_energy_eV_per_atom": -0.621, "structure_is_from": "OQMD"}, {"formula": "ScRu", "space_group": "Pm-3m", "share_of_atoms": 0.167, "formation_energy_eV_per_atom": -0.559, "structure_is_from": "the Materials Project"}], "energy_above_that_mixture_meV_per_atom": -22}, "structure": {"cell": {"a": 4.564, "b": 6.613, "c": 13.639}, "sites": [["Sc", "4g", 0, 0.2254, 0], ["Sc", "8l", 0, 0.2623, 0.3256], ["Ru", "2b", 0, 0.5, 0.5], ["Ru", "4i", 0, 0, 0.1682], ["Ru", "4j", 0.5, 0, 0.3391], ["Sn", "2c", 0.5, 0.5, 0]], "relaxed_in": "r²SCAN", "before_relaxation": {"source": "a calculated one from the Alexandria database", "space_group": "Immm", "cell": {"a": 4.583, "b": 6.634, "c": 13.708}, "sites": [["Sc", "4g", 0, 0.226, 0], ["Sc", "8l", 0, 0.262, 0.3258], ["Ru", "2b", 0, 0.5, 0.5], ["Ru", "4i", 0, 0, 0.1682], ["Ru", "4j", 0.5, 0, 0.3391], ["Sn", "2c", 0.5, 0.5, 0]]}}, "notes_on_the_results": {"notes": ["The relaxed crystal is itself among the listed phases, one from Alexandria.", "No lower state came from starting with parallel spins."]}, "run_times": {"relaxation_and_ground_state": ["The learned potential PET-MAD, first guess at the structure, which DFT may not use (12 atoms): 11 s on 4 vCPUs (AMD EPYC).", "r²SCAN single point, 5 runs (12 atoms): from 12 s (160 k-points, light settings) to 25 s (432 k-points) on 4 vCPUs (AMD EPYC), summing to 95 s.", "r²SCAN relaxation, 2 runs (12 atoms): 11 s (192 k-points, 5 steps) and 14 s (432 k-points, 4 steps) on 16 vCPUs (AMD EPYC).", "r²SCAN single point with band energies (12 atoms, 240 k-points, bands at 171 k-points): 18 s on 16 vCPUs (AMD EPYC).", "r²SCAN single point with density of states (12 atoms, 135 k-points, 1,080-point k-mesh for the density of states): 12 s on 16 vCPUs (AMD EPYC).", "r²SCAN+SOC single point with density of states (12 atoms, 135 k-points, 1,080-point k-mesh for the density of states): 42 s on 16 vCPUs (AMD EPYC).", "Together these used 33 vCPU-minutes."]}}